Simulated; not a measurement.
{"formula": "Y2OTe2", "space_group": "C2/m", "property": "relaxed structure and formation energy", "method": {"name": "r²SCAN+rVV10", "program": "dft"}, "notes": ["A learned potential took the relaxation's first steps, and DFT finished it. No distortion of lower symmetry was looked for, except any that an order of spins or orbitals brings, so the crystal may be unstable against one.", "The values with spin–orbit coupling rest on a further run, with no atom moved. All the others leave it out.", "The hull is built from a list of measured and predicted phases of these elements, in the same method. Most of those were relaxed by a learned potential and then loosely by DFT, which in a few left the potential's cell as it was.", "In our tests the cohesive energies of 22 transition metals missed by 0.4 eV per atom on average, and a compound carries its elements' errors in proportion.", "A label such as Y1 counts that element's sites, in the structure's order.", "With spin–orbit coupling a gap in r²SCAN+rVV10 is usually too narrow, so it needn't be nearer the real one than the gap without."], "caution": "Some of these results are doubtful; see the notes after them.", "structure": {"cell": {"a": 13.166, "b": 3.944, "c": 11.267, "beta": 123.5}, "sites": [["Y", "4i", 0.0279, 0, 0.1724], ["Y", "4i", 0.1864, 0, 0.5724], ["O", "4i", 0.2117, 0, 0.3872], ["Te", "4i", 0.335, 0, 0.9106], ["Te", "4i", 0.4707, 0, 0.3326]], "relaxed_in": "r²SCAN+rVV10", "before_relaxation": {"source": "a calculated one from the Alexandria database", "space_group": "C2/m", "cell": {"a": 13.453, "b": 3.963, "c": 11.378, "beta": 123.96}, "sites": [["Y", "4i", 0.0289, 0, 0.1727], ["Y", "4i", 0.1865, 0, 0.5718], ["O", "4i", 0.212, 0, 0.3873], ["Te", "4i", 0.3367, 0, 0.9104], ["Te", "4i", 0.4706, 0, 0.3322]]}}, "values": {"formation_energy_eV_per_atom": -2.393, "energy_above_hull_meV_per_atom": 102, "cohesive_energy_eV_per_atom": 5.7, "band_gap_eV": 0.48, "gap_is_direct": false, "least_direct_gap_eV": 0.66, "density_g_per_cm3": 6.11, "volume_Å3_per_atom": 24.4, "magnetic_order": "none", "formation_energy_with_spin_orbit_eV_per_atom": -2.387, "band_gap_with_spin_orbit_eV": 0.32, "least_direct_gap_with_spin_orbit_eV": 0.56, "dimensions_of_bonding": 3, "is_polar": false, "nearest_neighbours_Å": {"Y–O": 2.29, "Y–Te": 3.04}, "neighbours": {"Y1": "1 O at 2.29 Å, 6 Te (2 at 3.04, 2 at 3.14 and 2 at 3.28 Å) and 1 Y at 3.53 Å", "Y2": "3 O at 2.29 Å and 5 Te (1 at 3.18, 2 at 3.28 and 2 at 3.43 Å) [1 more Te at 4.02 Å]", "O": "4 Y at 2.29 Å", "Te1": "5 Y (2 at 3.14, 1 at 3.18 and 2 at 3.28 Å)", "Te2": "6 Y (2 at 3.04, 2 at 3.28 and 2 at 3.43 Å) and 1 Te at 3.41 Å"}, "shortest_distances_of_other_pairs_Å": {"Y–Y": 3.52}, "lowest_mixture_of_other_formulas": [{"formula": "Y2Te3", "space_group": "Fddd", "share_of_atoms": 0.5, "formation_energy_eV_per_atom": -1.685, "structure_is_from": "the Materials Project"}, {"formula": "Y2O2Te", "space_group": "I4/mmm", "share_of_atoms": 0.5, "formation_energy_eV_per_atom": -3.304, "structure_is_from": "the Materials Project"}], "energy_above_that_mixture_meV_per_atom": 102}, "notes_on_the_results": {"notes": ["With a gap as narrow as this crystal's, r²SCAN+rVV10 can put the wrong valley lowest, as it does in Ge.", "Through its 1 O and 6 Te, Y1 shares faces with 4 Y, edges with 5 Y, and corners with 6 Y. Through its 3 O and 5 Te, Y2 shares faces with 4 Y, edges with 7 Y, and corners with 6 Y.", "The formation energy is relative to hcp Y (ferromagnetic in r²SCAN+rVV10, unlike the real metal; the moments lower that metal by about 40 meV per Y atom), O₂ molecules and trigonal Te.", "Another structure of this formula, one built by analogy in space group P2_1/c, lies 10 meV per atom above the crystal.", "No moments survive from a start with parallel spins.", "The band gap is indirect, from a point near k = (0, 0.17, 0) to the zone-boundary point k = (1, 0, 0). The least direct gap lies at a point near k = (0.31, 0, 0). Here k is in the reciprocal axes of the conventional cell.", "In r²SCAN+rVV10, a gap as narrow as this crystal's is often half the real one, or less."], "on_the_method": {"known_error": "On compounds with a large volume per atom in our tests, it missed measured formation enthalpies by 0.06 eV per atom and volumes by 1.7% on average. Its competing phases and elements may have used any of our builds. Put on one zero, their energies agreed within 0.13 meV per atom in nine of ten, but about one magnetic run in fifty ended in another state."}}, "run_times": {"relaxation_and_ground_state": ["The learned potential PET-MAD, first guess at the structure, which DFT may not use (10 atoms): 15 s on 4 vCPUs (AMD EPYC).", "r²SCAN+rVV10 single point, 2 runs (10 atoms): 13 s (81 k-points) and 15 s (36 k-points, spin-polarised) on 4 vCPUs (AMD EPYC).", "r²SCAN+rVV10 single point (10 atoms, 160 k-points): 7 s on 16 vCPUs (AMD EPYC).", "r²SCAN+rVV10 relaxation (10 atoms, 108 k-points, 6 steps): 12 s on 16 vCPUs (AMD EPYC).", "r²SCAN+rVV10 single point with band energies, 3 runs (10 atoms, 108 k-points): from 7 s (bands at 41 k-points) to 14 s (bands at 179 k-points) on 16 vCPUs (AMD EPYC), summing to 29 s.", "r²SCAN+rVV10+SOC single point with band energies, 2 runs (10 atoms, 81 k-points): 15 s (with a search for the band edges over many further k-points) and 16 s (bands at 13 k-points) on 16 vCPUs (AMD EPYC).", "Together these used 24 vCPU-minutes."]}}